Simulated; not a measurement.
{"formula": "PdCrF6", "space_group": "R-3", "property": "orbital make-up of the electronic states", "method": {"name": "r²SCAN+U (U = 1 eV on Cr), with Löwdin's projections of the states", "program": "our DFT code", "known_error": "In our tests on eleven compounds of Cr to Ni, VASP's U, which acts on other orbitals than our DFT code's, gave the d states 1 to 9 points more of the valence edge, in one made the lowest empty state another band's, and moved the d states' centre up by up to 0.4 eV and the anion's p down by up to 0.6 in the five where those were compared, while another choice of orbitals often changes a share by 10 to 60% of itself."}, "notes": ["Our DFT code projects the states on free atoms' orbitals, made orthogonal by Löwdin's method, and our own script averages over energy, so counts and shares are approximate.", "A shell's centre is the mean energy of the middle 80% of its filled states, over all its element's atoms, and its marks are the means around their 10% and 90% points. Its count includes its share of the bonds, so a formally empty shell has one too.", "What a shell has below the lowest energy that is counted, as in the 2s bands of N, O and F, is left out, so its count can be short.", "Energies are from the valence-band top, and states are counted down to −12 eV. A shell may have gaps between its marks, so its centre is a mean and needn't be a level. Weight in a distant band can pull a mark far out, and the centre too.", "The U lowers the filled states of the shell that it acts on and raises the empty ones, so these figures depend on its size.", "The shares of the highest filled and the lowest empty state are means over any states that are degenerate with them. Those within 0.3 eV can differ, since a flatter band nearby can outweigh that state.", "The rest of the states lies in shells that aren't named, such as most elements' outer s, or in no orbital, as between the atoms. Most metals' empty p shells aren't projected on, so their neighbours' counts and shares take in part of that weight.", "The remaining notes are on the crystal's structure and ground state.", "r²SCAN+U can choose the wrong magnetic order, or give one to a crystal that really has none."], "caution": "The crystal's structure or ground state is in some doubt; see the notes after the results.", "structure": {"cell": {"a": 4.924, "c": 13.676}, "sites": [["Pd", "3a", 0, 0, 0], ["Cr", "3b", 0, 0, 0.5], ["F", "18f", 0.0211, 0.348, 0.0863]], "relaxed_in": "r²SCAN+U (U = 1 eV on Cr)", "starting_structure": "a calculated one from the Open Quantum Materials Database"}, "values": {"filled_shells": {"Pd 4d": {"electrons_per_atom": 7.9, "centre_eV": -2.91, "lower_mark_eV": -6.4, "upper_mark_eV": -0.8}, "Cr 3d": {"electrons_per_atom": 3.8, "centre_eV": -2.42, "lower_mark_eV": -5.8, "upper_mark_eV": -0.3}, "F 2p": {"electrons_per_atom": 5.6, "centre_eV": -4.07, "lower_mark_eV": -6.1, "upper_mark_eV": -1.9}}, "shares_within_0.3_eV_of_the_valence_band_top_percent": {"F 2p": 37, "Cr 3d": 32, "Pd 4d": 26, "the rest": 4}, "shares_within_0.3_eV_of_the_conduction_band_bottom_percent": {"Pd 4d": 51, "F 2p": 35, "Cr 3d": 8, "the rest": 6}, "shares_of_the_highest_filled_state_percent": {"Pd 4d": 44, "F 2p": 43, "Cr 3d": 9, "the rest": 4}, "shares_of_the_lowest_empty_state_percent": {"Pd 4d": 49, "F 2p": 32, "Cr 3d": 13, "the rest": 6}}, "ground_state": {"method": "r²SCAN+U", "program": "our DFT code", "energy_above_hull_meV_per_atom": 42, "magnetic_order": "antiferromagnetic"}, "notes_on_the_results": {"notes": ["The remaining notes are on the crystal's structure and ground state.", "In its magnetic order, a distortion strains the crystal by up to 2.7% and shifts atoms by up to 0.07 Å, which is averaged out in the structure that is given.", "The crystal has moments on Pd, which has no U, and in our tests on such compounds the gap in r²SCAN+U was typically a third of HSE06's."]}, "run_times": {"this_property": ["Our DFT code, r²SCAN+U single point with density of states (16 atoms, 144 k-points, 880-point k-mesh for the density of states, spin-polarised): 57 s on 16 vCPUs (AMD EPYC)."]}}